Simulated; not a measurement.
{"formula": "BaTeSe2", "space_group": "P2/m", "property": "relaxed structure and formation energy", "method": {"name": "r²SCAN+rVV10", "program": "dft"}, "notes": ["A learned potential took the relaxation's first steps, and DFT finished it. No distortion of lower symmetry was looked for, except any that an order of spins or orbitals brings, so the crystal may be unstable against one.", "The values with spin–orbit coupling rest on a further run, with no atom moved. All the others leave it out.", "The hull is built from a list of measured and predicted phases of these elements, in the same method. Most of those were relaxed by a learned potential and then loosely by DFT, which in a few left the potential's cell as it was.", "The formation energy is relative to bcc Ba, trigonal Te and trigonal Se."], "caution": "Some of these results are doubtful; see the notes after them.", "structure": {"cell": {"a": 4.394, "b": 3.984, "c": 7.182, "beta": 105.81}, "sites": [["Ba", "1a", 0, 0, 0], ["Te", "1g", 0.5, 0, 0.5], ["Se", "2n", 0.3985, 0.5, 0.7552]], "relaxed_in": "r²SCAN+rVV10", "before_relaxation": {"source": "a calculated one from the Alexandria database", "space_group": "P2/m", "cell": {"a": 4.534, "b": 4.037, "c": 7.226, "beta": 104.86}, "sites": [["Ba", "1a", 0, 0, 0], ["Te", "1g", 0.5, 0, 0.5], ["Se", "2n", 0.4134, 0.5, 0.7603]]}}, "values": {"formation_energy_eV_per_atom": -1.149, "energy_above_hull_meV_per_atom": 95, "cohesive_energy_eV_per_atom": 3.68, "band_gap_eV": 0.39, "gap_is_direct": false, "least_direct_gap_eV": 0.84, "density_g_per_cm3": 5.81, "volume_Å3_per_atom": 30.24, "magnetic_order": "none", "formation_energy_with_spin_orbit_eV_per_atom": -1.148, "band_gap_with_spin_orbit_eV": 0.39, "least_direct_gap_with_spin_orbit_eV": 0.81, "dimensions_of_bonding": 3, "is_polar": false, "nearest_neighbours_Å": {"Te–Se": 2.82, "Ba–Se": 3.39}, "neighbours": {"Ba": "8 Se (4 at 3.39 and 4 at 3.44 Å) and 2 Te at 3.66 Å", "Te": "4 Se at 2.82 Å and 2 Ba at 3.66 Å", "Se": "2 Te at 2.82 Å (90° apart) and 4 Ba (2 at 3.39 and 2 at 3.44 Å)"}, "shortest_distances_of_other_pairs_Å": {"Ba–Ba": 3.98}, "lowest_mixture_of_other_formulas": [{"formula": "BaTeSe3", "space_group": "Pnma", "share_of_atoms": 0.625, "formation_energy_eV_per_atom": -1.033, "structure_is_by_analogy": true}, {"formula": "BaSe", "space_group": "Fm-3m", "share_of_atoms": 0.25, "formation_energy_eV_per_atom": -2.395, "structure_is_from": "the Materials Project"}, {"formula": "Te", "share_of_atoms": 0.125}], "energy_above_that_mixture_meV_per_atom": 95}, "notes_on_the_results": {"notes": ["With a gap as narrow as this crystal's, r²SCAN+rVV10 can put the wrong valley lowest, as it does in Ge.", "Through its 8 Se, Ba shares faces with 4 Ba, edges with 4 Ba and 4 Te, and corners with 8 Te. Through its 4 Se, Te shares edges with 4 Ba and 2 Te, and corners with 8 Ba.", "Another structure of this formula, one from Alexandria in space group Pm, lies 76 meV per atom below the crystal. That structure has a formation energy of −1.224 eV per atom and 31.4 Å³ per atom, and is listed with 4 atoms in its primitive cell. On its own mesh of k-points, that structure's gap is zero in r²SCAN+rVV10.", "No moments survive from a start with parallel spins.", "The band gap is indirect, from a point near k = (0.38, 0, −0.34) to the zone-boundary point k = (0, 0, 0.5). The least direct gap lies at a point near k = (0.39, 0, −0.33). Here k is in the reciprocal axes of the conventional cell.", "In r²SCAN+rVV10, a gap as narrow as this crystal's is often half the real one, or less."], "on_the_method": {"known_error": "On compounds with a large volume per atom in our tests, it missed measured formation enthalpies by 0.06 eV per atom and volumes by 1.7% on average. Its competing phases and elements may have used any of our builds. Put on one zero, their energies agreed within 0.13 meV per atom in nine of ten, but about one magnetic run in fifty ended in another state."}}, "run_times": {"relaxation_and_ground_state": ["The learned potential PET-MAD, first guess at the structure, which DFT may not use (4 atoms): 7 s on 4 vCPUs (AMD EPYC).", "r²SCAN+rVV10 single point, 3 runs (4 atoms): from 9 s (100 k-points) to 12 s (324 k-points) on 4 vCPUs (Intel Xeon), summing to 32 s.", "r²SCAN+rVV10 relaxation (4 atoms, 144 k-points, 6 steps): 22 s on 4 vCPUs (Intel Xeon).", "r²SCAN+rVV10 single point with band energies (4 atoms, 192 k-points, bands at 278 k-points): 14 s on 16 vCPUs (Intel Xeon).", "r²SCAN+rVV10 single point with band energies, 3 runs (4 atoms, 192 k-points): from 14 s (bands at 10 k-points) to 15 s (bands at 16 k-points) on 4 vCPUs (Intel Xeon), summing to 43 s.", "r²SCAN+rVV10+SOC single point with band energies (4 atoms, 100 k-points, bands at 15 k-points): 8 s on 16 vCPUs (Intel Xeon).", "Together these used 13 vCPU-minutes."]}}